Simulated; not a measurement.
{"formula": "CoGa", "space_group": "Pm-3m", "property": "phonon-limited electrical resistivity", "method": {"name": "An attempt at harmonic phonons and their coupling to each spin's electrons by linear response in PBEsol, without spin–orbit coupling, and then at the Boltzmann equation with the spins held as they came out, whose result our own script scales to the converged plasma energies", "program": "dft", "known_error": "It leaves out magnons and disorder of the spins, and in our tests it gave 0.24 to 0.79 times the measured resistivities of seven magnets that are ordered at 300 K, and Fe's current a polarisation of 21%, against 77% measured in a film (arXiv:2412.20531). Those runs had passed the checks that this one failed."}, "notes": ["Magnons and disorder of the spins are left out. They add to the resistivity and mix the two spins' currents, the more so the nearer the ordering temperature is, which isn't calculated here.", "These numbers are for spins that are held in order, which can itself make directions differ. If the real crystal orders only below 300 K, or not at all, then at 300 K its current isn't polarised, and any disordered moments may scatter more than the phonons do.", "It's in PBEsol since the DFT code's linear response in r²SCAN doesn't take magnets.", "The remaining notes are on the crystal's structure and ground state.", "r²SCAN can give a metal moments that are too large, or that the real one lacks, and can choose the wrong order."], "caution": "Some of these results are doubtful; see the notes after them.", "values": {"resistivity_300K_microohm_cm": null}, "structure": {"cell": {"a": 2.856}, "sites": [["Co", "1a", 0, 0, 0], ["Ga", "1b", 0.5, 0.5, 0.5]], "relaxed_in": "r²SCAN", "starting_structure": "a measured one from the Crystallography Open Database"}, "ground_state": {"method": "r²SCAN", "program": "dft", "energy_above_hull_meV_per_atom": 0, "magnetic_order": "antiferromagnetic"}, "notes_on_the_results": {"notes": ["No value is given. PBEsol loses or turns 88% of its moments, so the response would be of another state than the ground state's.", "Its moments change by 100% with the smearing and k-points of the linear response, so they are too fragile for it. The run's numbers follow all the same. They may be far off.", "The DFT code relaxed the crystal again in PBEsol, starting from the ground state's magnetic order, where its volume is 1.7% smaller. The moments within its atoms' spheres are 88% smaller than the ground state's. Linear response gave its harmonic phonons and their coupling to each spin's electrons, on a mesh that stands for a supercell 11 Å wide.", "With the spins held as they came out, the Boltzmann equation gives a perfect crystal 7.66 μΩ cm from phonons at 300 K. The mean free path, weighted by the current, is 27.8 nm.", "Carriers, in PBEsol: those of each spin have a plasma energy of 3.02 eV and 0.25 states per eV per atom, with λ = 0.14 and λ_tr = 0.13. λ_tr counts each collision by how much it turns the current.", "The two spins conduct alike along every direction, so the current isn't polarised.", "By Drude's formula, the resistivity is scaled from the plasma energies on the Fermi surface's mesh to the converged ones. On half as many points along each axis of that mesh, it differs by 4%. For any spin that carries much of the current, the full mesh's density of states is within 3% of the converged one. The phonons' own mesh wasn't refined.", "The remaining notes are on the crystal's structure and ground state.", "In its magnetic order, a distortion strains the crystal by up to 1.9%, which is averaged out in the structure that is given."]}, "run_times": {"this_property": ["PBEsol single point (4 atoms, 192 k-points, spin-polarised): 5 s on 4 vCPUs (AMD EPYC).", "PBEsol relaxation (4 atoms, 810 k-points, spin-polarised, 6 steps): 62 s on 4 vCPUs (AMD EPYC).", "PBEsol relaxation (4 atoms, 4,624 k-points, spin-polarised, 5 steps): 95 s on 16 vCPUs (Intel Xeon).", "PBEsol DFPT electron–phonon coupling with its ground state and Boltzmann resistivity (4 atoms, 864 k-points, 32-point q-mesh, 16,384-point fine k- and q-mesh, spin-polarised): 13 min on 60 vCPUs (Intel Xeon).", "Together these used 14 vCPU-hours."]}}